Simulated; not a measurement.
{"formula": "Sr3YRhO6", "space_group": "R-3c", "property": "electric field gradients and quadrupole couplings", "method": {"name": "r²SCAN", "program": "dft", "known_error": "In our tests on 74 crystals, 83 quadrupole couplings of various elements lay typically 10% from the measured ones, and within 25% four times in five, though small ones can be far off."}, "notes": ["The gradients are for atoms at rest. Vzz is the tensor's principal value of largest size. A coupling is the size of eQVzz/h, for the isotope's tabulated quadrupole moment Q (Stone, IAEA, INDC(NDS)-0833, 2021).", "The remaining notes are on the crystal's structure and ground state.", "In our tests on compounds of Rh, Ir, Pd, Pt or Au with oxygen or a halogen, the gap in r²SCAN was typically 30 to 50% narrower than HSE06's, which may itself be too wide."], "values": {"sites": {"Sr": {"Vzz_1e21_V_per_m2": 4.39, "asymmetry": 0.5, "isotope": "87Sr", "quadrupole_coupling_size_MHz": 32.4, "highest_NQR_line_MHz": 5.28}, "Y": {"Vzz_1e21_V_per_m2": -16.1, "asymmetry": 0.0}, "Rh": {"Vzz_1e21_V_per_m2": 3.08, "asymmetry": 0.0}, "O": {"Vzz_1e21_V_per_m2": 8.03, "asymmetry": 0.16, "Vzz_axis": "towards a neighbouring Rh", "isotope": "17O", "quadrupole_coupling_size_MHz": 4.97, "highest_NQR_line_MHz": 1.48}}}, "structure": {"cell": {"a": 9.774, "c": 11.335}, "sites": [["Sr", "18e", 0.3694, 0, 0.25], ["Y", "6a", 0, 0, 0.25], ["Rh", "6b", 0, 0, 0], ["O", "36f", 0.0225, 0.179, 0.3877]], "relaxed_in": "r²SCAN", "starting_structure": "a calculated one from the Materials Project"}, "ground_state": {"method": "r²SCAN", "program": "dft", "energy_above_hull_meV_per_atom": 0, "magnetic_order": "none"}, "notes_on_the_results": {"notes": ["By Löwdin's projections, O's p orbital along the axis of Vzz holds 1.53 electrons, and the two across it 1.72 each on average. These counts move charge from anions to cations, so they compare only between sites with like neighbours, and to about 0.03 electron. So small an imbalance says little about the gradient."]}, "run_times": {"this_property": ["r²SCAN single point with electric field gradients (22 atoms, 128 k-points): 8 s on 4 vCPUs (AMD EPYC).", "r²SCAN single point (22 atoms, 128 k-points): 29 s on 4 vCPUs (Intel Xeon).", "Together these used 2.5 vCPU-minutes."]}}